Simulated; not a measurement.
{"formula": "RbPa2S5", "space_group": "Immm", "property": "magnetic ground state among collinear orders", "method": {"name": "r²SCAN+rVV10", "program": "dft", "known_error": "On compounds of Ce, Yb and the actinides in our tests, it told rightly whether a magnet has a net moment or is an antiferromagnet in 29 of 41, and gave moments to 30 of 43 that have no magnetic order. Its competing phases and elements may have used any of our builds. Put on one zero, their energies agreed within 0.13 meV per atom in nine of ten, but about one magnetic run in fifty ended in another state."}, "notes": ["The moments are spins alone, and a site's is that within a sphere whose radius is about 0.4 of its atom's shortest bond.", "A label such as S1 counts that element's sites, in the structure's order.", "The values with spin–orbit coupling rest on a further run, with no atom moved and the spins started along c. All the others leave it out.", "The polarisation is averaged over about 0.1 eV.", "Few compounds of Pa have been made, so a missing competing phase is likelier than usual.", "A partly filled 5f shell has several states in r²SCAN, and a calculation can end in one that is up to 0.1 eV per atom above the lowest, with another gap and another ranking of the magnetic orders.", "The moments on protactinium are the spins alone, without the orbital moment, which opposes the spin and is usually as large or larger. The real moments on protactinium, and their order, may be quite different, or they may vanish.", "r²SCAN+rVV10 can give a metal moments that are too large, or that the real one lacks, and can choose the wrong order."], "caution": "Some of these results are doubtful; see the notes after them.", "values": {"magnetic_order": "ferromagnetic", "kind_of_order_is_decided_in_this_method": false, "net_moment_μB_per_formula_unit": 1.0, "magnetisation_T": 0.058, "site_moments_μB": {"Pa": 0.45, "S1": -0.03}, "spin_polarisation_at_fermi_level_percent": 100, "whole_band_gap_of_the_insulating_spin_eV": 1.89, "with_spin_orbit": {"sizes_of_spin_moments_μB": {"Pa": 0.4}, "net_spin_moment_μB_per_formula_unit": 0.91}, "without_it_on_the_same_k_points": {"sizes_of_spin_moments_μB": {"Pa": 0.45}, "net_spin_moment_μB_per_formula_unit": 1.0}, "list_of_orders": [{"order": "parallel spins", "energy_meV_per_magnetic_atom": 0}, {"order": "spins opposed in none of the Pa–Pa pairs at 4.15 Å, none at 4.41 Å and all at 5.26 Å", "energy_meV_per_magnetic_atom": 0.1}, {"order": "spins opposed in none of the Pa–Pa pairs at 4.15 Å, half at 4.41 Å and all at 5.26 Å", "energy_meV_per_magnetic_atom": 0.6}, {"order": "spins opposed in none of the Pa–Pa pairs at 4.15 Å, half at 4.41 Å and none at 5.26 Å", "energy_meV_per_magnetic_atom": 0.8}]}, "structure": {"cell": {"a": 4.146, "b": 6.858, "c": 14.215}, "sites": [["Rb", "2a", 0, 0, 0], ["Pa", "4j", 0.5, 0, 0.3149], ["S", "2d", 0.5, 0, 0.5], ["S", "8l", 0, 0.2564, 0.3418]], "relaxed_in": "r²SCAN+rVV10", "starting_structure": "a calculated one from the Open Quantum Materials Database"}, "ground_state": {"method": "r²SCAN+rVV10", "program": "dft", "energy_above_hull_meV_per_atom": 0}, "notes_on_the_results": {"notes": ["By their coarse meshes of k-points, the list's energies can be several meV off.", "The magnetic order is undecided, since the lowest states are too close to rank with confidence. One of them has opposed spins and no net moment, and the values are for another. The pairs that S bridges at over 140° are Pa–S–Pa at 5.26 Å (180°).", "This is the lowest state found from 12 collinear starts. The list's distances and energies, per Pa, are from rougher runs with fewer k-points, on the structure relaxed from parallel spins. With the full k-points, and relaxed only where that promised a gain, the best other state lies within 0.1 meV per Pa of it. The list leaves out further states, from +2.1 up.", "It is a half-metal, with its gap in the minority spin. r²SCAN puts the filled 5f levels of protactinium too high and the empty ones too low, which can close a gap, and then makes its magnetic order and spin polarisation unreliable.", "Spin–orbit coupling takes the ground state's density of states at the Fermi level from 0.28 to 0.68 per eV per atom. So large a change may come from a sharp peak, and is then unreliable."]}}